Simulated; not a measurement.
{"formula": "ZrFe2Si2", "space_group": "I4/mmm", "property": "surface energy and work function", "of": {"face": "(1 0 1)", "termination": "Si, with Fe at 0.49 Å beneath it as cut"}, "method": {"name": "r²SCAN on a slab", "program": "dft", "known_error": "In our r²SCAN tests on four faces of Fe and Ni, work functions were 0.25 to 1.0 eV too low, and Fe's mean surface energy matched measurement; other magnets' are untested."}, "notes": ["The slab was started in the crystal's magnetic order, and no other was tried at the face.", "The surface stress is rough: in our test on one face of a metal, it went from 0.8 to 1.9 N/m with the mesh and the thickness.", "The moments are sizes, for each element's outermost atoms, however deep those lie. Each is within a sphere whose radius is about 0.4 of its atom's shortest bond, so a change in that bond at the face changes the value by that alone.", "The cut breaks 19.5 Zr–Si (2.84 Å), 9.7 Fe–Fe (2.60 Å), 9.7 Fe–Si (2.37 Å), 9.7 Zr–Fe (3.22 Å), 4.9 Si–Si (2.30 Å) and 4.9 Zr–Zr (3.68 Å) bonds per nm², for the two new faces together.", "The slab is bare and stoichiometric. A learned potential (PET-OMat) chose its cut and starting positions, from which r²SCAN relaxed it. A reconstruction may have been missed, and no other thickness was tried.", "The remaining notes are on the crystal's structure and ground state.", "r²SCAN can give a metal moments that are too large, or that the real one lacks, and can choose the wrong order."], "caution": "The crystal's structure or ground state is in some doubt; see the notes after the results.", "structure": {"cell": {"a": 3.676, "c": 10.563}, "sites": [["Zr", "2a", 0, 0, 0], ["Fe", "4d", 0, 0.5, 0.25], ["Si", "4e", 0, 0, 0.3912]], "relaxed_in": "r²SCAN", "starting_structure": "a calculated one from the Materials Project", "slab": {"atoms": 40, "thickness_A": 13.9, "surface_cell": {"a": 3.68, "b": 11.18, "gamma": 90.0}}}, "values": {"surface_energy_J_per_m2": 2.25, "work_function_eV": 4.54, "tensile_surface_stress_averaged_over_directions_N_per_m": 0.6, "outer_atoms_move_out_from_slab_middle_A": {"Si": -0.06}, "moment_within_spheres_of_topmost_atoms_μB": {"Fe": 2.6}, "their_moment_within_spheres_in_the_crystal_μB": {"Fe": 2.56}}, "ground_state": {"method": "r²SCAN", "program": "dft", "energy_above_hull_meV_per_atom": 0, "magnetic_order": "antiferromagnetic"}, "notes_on_the_results": {"notes": ["The remaining notes are on the crystal's structure and ground state.", "The crystal's relaxation moved far from the starting structure."]}, "run_times": {"this_property": ["The learned potential PET-OMat, first guess at the structure, which DFT may not use (10 atoms): 10 s on 4 vCPUs (AMD EPYC).", "The learned potential PET-OMat, screening and relaxations of candidate slabs, 3 runs (at most 96 atoms): from 38 s (1 face) to 3.9 min (12 faces) on 16 vCPUs (AMD EPYC), summing to 5.7 min.", "r²SCAN relaxation in a fixed cell, 4 runs (spin-polarised, cell with vacuum): from 57 s (20 atoms, 100 k-points, 8 steps) to 2.6 min (50 atoms, 30 k-points, 6 steps) on 16 vCPUs (AMD EPYC), summing to 8.0 min.", "r²SCAN single point, 8 runs (spin-polarised): from 16 s (10 atoms, 1,575 k-points) to 2.5 min (40 atoms, 120 k-points, cell with vacuum) on 16 vCPUs (AMD EPYC), summing to 8.2 min.", "Together these used 5.8 vCPU-hours.", "These runs were for 4 cuts of its faces together."]}}